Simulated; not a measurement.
{"formula": "K6SrBr8", "space_group": "Fm-3m", "property": "Bader charges", "method": {"name": "r²SCAN+rVV10, with Bader's analysis of the density", "program": "our DFT code", "known_error": "In our tests on over 100 crystals, our DFT code's and VASP's mean charges of an element differed by 0.01 e in the median, and by about 0.3 e at most, in perchlorates, where our DFT code's match a calculation with all the electrons."}, "notes": ["A Bader charge is not an oxidation state: in a salt it's usually smaller, and in an alloy it also counts how the atoms share the space.", "Our own script averages the atoms' charges, and gives any maximum of the density on a bond between two like atoms of a non-metal or metalloid to those atoms.", "The remaining notes are on the crystal's structure and ground state.", "The gap of a halide in r²SCAN+rVV10 is typically 25 to 35% too narrow, by our tests."], "values": {"mean_charges_e": {"K": 0.84, "Sr": 1.57, "Br": -0.83}, "mean_basin_volumes_Å3": {"K": 22.1, "Sr": 19.3, "Br": 46.6}}, "structure": {"cell": {"a": 13.072}, "sites": [["K", "24d", 0, 0.25, 0.25], ["Sr", "4a", 0, 0, 0], ["Br", "8c", 0.25, 0.25, 0.25], ["Br", "24e", 0.2326, 0, 0]], "relaxed_in": "r²SCAN+rVV10", "starting_structure": "a calculated one from the Alexandria database"}, "ground_state": {"method": "r²SCAN+rVV10", "program": "our DFT code", "energy_above_hull_meV_per_atom": 17, "magnetic_order": "none"}, "notes_on_the_results": {"notes": ["The basins leave out 6% of the cell, where the density is under 0.001 electrons per bohr³."]}, "run_times": {"this_property": ["Our DFT code, r²SCAN+rVV10 single point with Bader charges (15 atoms, 4×4×4 k-mesh): 49 s on 4 vCPUs (Intel Xeon)."]}}